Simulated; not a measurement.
{"formula": "Ba3LaIrO6", "space_group": "R-3c", "property": "Seebeck coefficient against doping and temperature", "of": {"carriers": "electrons"}, "method": {"name": "Boltzmann equation at a constant relaxation time, on r²SCAN's bands with spin–orbit coupling", "program": "The DFT code and BoltzTraP2 26.3.1", "known_error": "In our only tests with gaps over 1 eV in r²SCAN, on three oxides and TiCoSb, whose gaps reach 2.2 eV, it fell short of all 14 measured coefficients, typically by a third."}, "notes": ["BoltzTraP2 interpolated the bands from 96 k-points that symmetry leaves distinct, and misses further points near the edges by about 1 meV.", "Each mass is that of one parabolic band with as many electrons and the same conductivity or Seebeck coefficient.", "The values without an axis are for grains of all orientations side by side.", "While one sign of carrier conducts, the coefficient depends on how the relaxation time changes with energy, and not on its length. The second set of values has scattering in proportion to the density of states, which in doped crystals missed measurements by more, nearly always falling short, and sometimes had the wrong sign.", "The highest power factor is sought among the dopings of 10¹⁷ to 10²¹ per cm³ that give the coefficient the carriers' own sign, and leave the Fermi level within 0.5 eV of the gap.", "Doping only moves the Fermi level in the static crystal's bands, which is crude at 10²¹ per cm³. Phonon drag and polarons are left out, and whether the crystal can be so doped or so heated isn't calculated.", "The remaining notes are on the crystal's structure and ground state.", "In our tests on compounds of Rh, Ir, Pd, Pt or Au with oxygen or a halogen, the gap in r²SCAN was typically 30 to 50% narrower than HSE06's, which may itself be too wide.", "With spin–orbit coupling a gap in r²SCAN is usually too narrow, so it needn't be nearer the real one than the gap without."], "caution": "Some of these results are doubtful; see the notes after them.", "values": {"net_doping_per_cm3": [1e+18, 1e+19, 1e+20, 1e+21], "seebeck_coefficient_microvolt_per_K": {"300 K": [-560, -363, -173, -44], "600 K": [-640, -442, -247, -78], "900 K": [-684, -486, -289, -105]}, "seebeck_coefficient_with_scattering_by_density_of_states_microvolt_per_K": {"300 K": [-524, -327, -143, -23], "600 K": [-602, -404, -210, -41], "900 K": [-642, -444, -247, -60]}, "seebeck_coefficient_by_axis_microvolt_per_K": {"a": {"300 K": [-576, -378, -185, -46], "600 K": [-652, -453, -257, -80], "900 K": [-692, -494, -296, -107]}, "c": {"300 K": [-556, -359, -169, -43], "600 K": [-637, -439, -244, -78], "900 K": [-682, -484, -287, -104]}}, "conductivity_over_relaxation_time_1e18_per_ohm_m_s": {"300 K": [0.027, 0.27, 2.7, 25], "600 K": [0.026, 0.26, 2.6, 23], "900 K": [0.025, 0.24, 2.4, 21]}, "conductivity_over_relaxation_time_by_axis_1e18_per_ohm_m_s": {"a": {"300 K": [0.0086, 0.086, 0.9, 9.6], "600 K": [0.0092, 0.092, 0.93, 9.0], "900 K": [0.0089, 0.089, 0.89, 7.9]}, "c": {"300 K": [0.065, 0.65, 6.4, 56], "600 K": [0.061, 0.61, 6.0, 52], "900 K": [0.056, 0.56, 5.5, 46]}}, "undoped_seebeck_coefficient_microvolt_per_K": {"900 K": -954}, "undoped_seebeck_coefficient_with_scattering_by_density_of_states_microvolt_per_K": {"900 K": -1005}, "undoped_seebeck_coefficient_by_axis_microvolt_per_K": {"a": {"900 K": -824}, "c": {"900 K": -999}}, "undoped_conductivity_over_relaxation_time_1e18_per_ohm_m_s": {"900 K": 0.00033}, "undoped_conductivity_over_relaxation_time_by_axis_1e18_per_ohm_m_s": {"a": {"900 K": 0.00013}, "c": {"900 K": 0.00074}}, "undoped_carriers_of_each_sign_per_cm3": {"900 K": 1.3e+16}, "fermi_level_above_the_conduction_band_bottom_eV": {"300 K": [-0.11, -0.05, 0.03, 0.21], "600 K": [-0.26, -0.14, -0.01, 0.2], "900 K": [-0.44, -0.26, -0.08, 0.18]}, "conductivity_mass_in_electron_masses": {"300 K": [1.0, 1.0, 1.0, 1.1], "600 K": [1.1, 1.1, 1.1, 1.2], "900 K": [1.1, 1.2, 1.2, 1.4]}, "seebeck_mass_in_electron_masses": {"300 K": [1.7, 1.7, 1.6, 1.5], "600 K": [1.6, 1.6, 1.5, 1.4], "900 K": [1.5, 1.5, 1.4, 1.3]}, "highest_power_factor_over_relaxation_time_1e10_W_per_m_K2_s": {"300 K": 8.3, "600 K": 20, "900 K": 28}, "doping_at_that_power_factor_per_cm3": {"300 K": 1e+20, "600 K": 3e+20, "900 K": 4e+20}, "seebeck_coefficient_at_that_power_factor_microvolt_per_K": {"300 K": -150, "600 K": -153, "900 K": -169}, "gap_of_these_bands_eV": 1.76}, "structure": {"cell": {"a": 10.362, "c": 11.957}, "sites": [["Ba", "18e", 0.3686, 0, 0.25], ["La", "6a", 0, 0, 0.25], ["Ir", "6b", 0, 0, 0], ["O", "36f", 0.0203, 0.174, 0.3932]], "relaxed_in": "r²SCAN", "starting_structure": "a guess, made by putting other elements into another crystal's structure, and relaxing or resizing it with learned potentials"}, "ground_state": {"method": "r²SCAN", "program": "dft", "energy_above_hull_meV_per_atom": 0, "magnetic_order": "none"}, "notes_on_the_results": {"notes": ["The bands have a gap of 1.76 eV, against a gap of 1.88 eV without spin–orbit coupling. r²SCAN puts empty f bands too low and filled ones too high, so these results would be unreliable if the narrow f bands of La lay near a band edge, which this calculation doesn't tell.", "Within 0.3 eV of their bottom, the conduction bands have minima at Γ (one valley).", "The undoped values hang on the gap, and the coefficient above all on the assumption that electrons and holes have the same relaxation time. At 900 K they hold only for a perfect crystal, since a real one's defects can outnumber so few carriers. At 900 K the coefficient can be tens of μV/K off, since the sums count no state over 18 kT from the Fermi level. At 300 and 600 K the gap is too wide for the sums to give them."]}, "run_times": {"this_property": ["r²SCAN+SOC single point with band energies, 3 runs (22 atoms, 32 k-points): from 20 s (bands at 19 k-points) to 48 s (bands at 51 k-points) on 16 vCPUs (AMD EPYC), summing to 1.8 min.", "BoltzTraP2, band interpolation and Boltzmann transport (22 atoms, 13 bands, 96 irreducible k-points): 5 s on 4 vCPUs (Intel Xeon).", "BoltzTraP2, band interpolation and search for valleys (22 atoms, 13 bands, 96 irreducible k-points): 2 s on 4 vCPUs (Intel Xeon).", "Together these used 28 vCPU-minutes."]}}